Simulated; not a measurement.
{"formula": "Cs2CoAt4", "space_group": "P2_1/m", "property": "electric field gradients and quadrupole couplings", "method": {"name": "r²SCAN+rVV10", "program": "dft", "known_error": "In our tests on 74 crystals, none a known magnet or with a U, 83 quadrupole couplings lay typically 10% from the measured ones, but small ones can be far off, and in four salts with nearly degenerate d orbitals Fe's Mössbauer splittings were mostly 1.6 to 3 times too large."}, "notes": ["The gradients are for atoms at rest. Vzz is the tensor's principal value of largest size. A coupling is the size of eQVzz/h, for the isotope's tabulated quadrupole moment Q (Stone, IAEA, INDC(NDS)-0833, 2021). A site's number counts its element's sites in the structure's order.", "Spin–orbit coupling is left out, which can move the gradients at and beside At. In our tests it moved some heavy elements' by next to nothing, and Bi's in Bi₂Se₃ by over half.", "We haven't compared a gradient at At1, At2 and At3 with measurement, so the known error doesn't cover it.", "The gradients are those of the magnetic state, whose order, uneven filling of the orbitals or slight distortion can give a site a gradient or an asymmetry that the structure's symmetry forbids. Where it makes a site's atoms differ, the largest is given. An NQR line leaves out the hyperfine field of that order, which would split it.", "The remaining notes are on the crystal's structure and ground state.", "Nearly all the compounds of At from which the hull is built are copies of like elements' compounds, so a missing competing phase is likelier than usual.", "Spin–orbit coupling, left out unless a result names it, is strong in At. In our r²SCAN tests it raised four astatides' formation energies by 0.2 eV per At atom, lowered KAtF₄'s by as much, and narrowed the astatides' gaps by up to 0.9 eV.", "Without a U, the gap in r²SCAN+rVV10 of a compound with moments on an open d shell can be several times too narrow.", "With spin–orbit coupling a gap in r²SCAN+rVV10 is usually too narrow, so it needn't be nearer the real one than the gap without.", "r²SCAN+rVV10 can choose the wrong magnetic order, or give one to a crystal that really has none."], "caution": "Some of these results are doubtful; see the notes after them.", "structure": {"cell": {"a": 7.774, "b": 8.235, "c": 11.133, "beta": 110.9}, "sites": [["Cs", "2e", 0.167, 0.25, 0.4675], ["Cs", "2e", 0.7256, 0.25, 0.899], ["Co", "2e", 0.6036, 0.25, 0.2759], ["At", "2e", 0.2408, 0.25, 0.145], ["At", "2e", 0.6949, 0.25, 0.5346], ["At", "4f", 0.2443, 0.0081, 0.7904]], "relaxed_in": "r²SCAN+rVV10", "starting_structure": "a guess, made by putting other elements into another crystal's structure, with its cell estimated from like compounds, by learned potentials and a fit to DFT's volumes"}, "values": {"sites": {"Cs1": {"Vzz_1e21_V_per_m2": -3.18, "asymmetry": 0.93, "isotope": "133Cs", "quadrupole_coupling_size_MHz": 0.264, "highest_NQR_line_MHz": 0.051}, "Cs2": {"Vzz_1e21_V_per_m2": 1.41, "asymmetry": 0.74, "isotope": "133Cs", "quadrupole_coupling_size_MHz": 0.117, "highest_NQR_line_MHz": 0.024}, "Co": {"Vzz_1e21_V_per_m2": 0.74, "asymmetry": 0.36, "Vzz_axis": "at 89° to its shortest bond (to At)", "isotope": "59Co", "quadrupole_coupling_size_MHz": 7.54, "highest_NQR_line_MHz": 1.6}, "At1": {"Vzz_1e21_V_per_m2": 59.1, "asymmetry": 0.28}, "At2": {"Vzz_1e21_V_per_m2": 55.7, "asymmetry": 0.01}, "At3": {"Vzz_1e21_V_per_m2": 56.4, "asymmetry": 0.04}}}, "ground_state": {"method": "r²SCAN+rVV10", "program": "dft", "energy_above_hull_meV_per_atom": 0, "magnetic_order": "antiferromagnetic"}, "notes_on_the_results": {"notes": ["By Löwdin's projections, Co's d orbitals hold 7.51 electrons, and dxy + dx²−y² − (dxz + dyz)/2 − dz² is +0.02, with z along the axis of Vzz. These counts move charge from anions to cations, so they compare only between sites with like neighbours, and to about 0.03 electron. A positive imbalance makes Vzz more positive, but uneven p orbitals, which aren't counted, often outweigh it.", "Where the asymmetry is near 1, Vzz's sign and axis say little.", "The remaining notes are on the crystal's structure and ground state.", "The ground state's band edges weren't searched for again with spin–orbit coupling, so its gap with that may be too wide."]}, "run_times": {"this_property": ["r²SCAN+rVV10 single point with electric field gradients (28 atoms, 36 k-points, spin-polarised): 3.1 min on 16 vCPUs (Intel Xeon).", "r²SCAN+rVV10 single point (28 atoms, 36 k-points, spin-polarised): 7.3 min on 16 vCPUs (Intel Xeon).", "Together these used 2.8 vCPU-hours."]}}